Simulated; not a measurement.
{"formula": "SrIn2SnBi2", "space_group": "Pmc2_1", "property": "Bader charges", "method": {"name": "r²SCAN+rVV10, with Bader's analysis of the density", "program": "our DFT code", "known_error": "In our tests on over 100 crystals, our DFT code's and VASP's mean charges of an element differed by 0.01 e in the median, and by about 0.3 e at most, in perchlorates, where our DFT code's match a calculation with all the electrons."}, "notes": ["Sites are numbered by element in the order of the structure's list, and are given only where an element's atoms differ by 0.05 e or more.", "A Bader charge is not an oxidation state: in a salt it's usually smaller, and in an alloy it also counts how the atoms share the space.", "Our own script averages the atoms' charges, and gives any maximum of the density on a bond between two like atoms of a non-metal or metalloid to those atoms.", "Electrons between the atoms, as in an electride, count as an atom's unless the density has a maximum there.", "The values leave out spin–orbit coupling."], "caution": "The crystal's structure or ground state is in some doubt; see the notes after the results.", "values": {"mean_charges_e": {"Sr": 1.36, "In": 0.12, "Sn": -0.19, "Bi": -0.7}, "charges_of_unlike_sites_e": {"Bi1": -0.45, "Bi2": -0.96}, "mean_basin_volumes_Å3": {"Sr": 21.5, "In": 30.5, "Sn": 33.9, "Bi": 39.0}}, "structure": {"cell": {"a": 4.743, "b": 10.766, "c": 7.616}, "sites": [["Sr", "2a", 0, 0.1083, 0], ["In", "2a", 0, 0.3175, 0.3474], ["In", "2b", 0.5, 0.416, 0.0801], ["Sn", "2b", 0.5, 0.1968, 0.6851], ["Bi", "2a", 0, 0.3824, 0.7396], ["Bi", "2b", 0.5, 0.0969, 0.3164]], "relaxed_in": "r²SCAN+rVV10", "starting_structure": "a calculated one from the Alexandria database"}, "ground_state": {"method": "r²SCAN+rVV10", "program": "our DFT code", "energy_above_hull_meV_per_atom": 144, "magnetic_order": "none"}, "notes_on_the_results": {"notes": ["The remaining notes are on the crystal's structure and ground state.", "The crystal's relaxation moved far from the starting structure."]}, "run_times": {"this_property": ["Our DFT code, r²SCAN+rVV10 single point with Bader charges (12 atoms, 240 k-points): 49 s on 16 vCPUs (Intel Xeon)."]}}